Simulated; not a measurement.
{"fragment": "Si2Cl6", "formula": "Si2Cl6", "covered_by": "Ni*, 18 in the cell, or 15.6 a nm²", "face": "NiSi₂(111)", "about": "Part of a network of reactions for the thermal atomic layer deposition of NiSi2 on itself. The slab was cut from the crystal at rev-vdW-DF2's lattice (a = 5.437 Å), and is 10.9 Å thick, with its lowest 50% of atoms held and Si outermost. In rev-vdW-DF2 it had the lowest surface energy of 18 endings of 9 low-index faces that aren't polar, each in its smallest cell, at chemical potentials midway between those of the film's equilibria with its two neighbouring solids. In rev-vdW-DF2's tests of this slab with Cl, CO and an adatom, a finer k-mesh than the energies' moved an energy of adsorption by up to 0.02 eV (2.5%), a wider cell (where the site was the same) by 0.009 eV (1.1%), and more held layers by 0.01 eV (1.2%), where the percentages are of those energies' mean size.", "method": "Plane-wave PAW DFT in our DFT code. rev-vdW-DF2 made the structures and vibrations, from starts that learned potentials proposed, and r²SCAN+rVV10, optB88-vdW and RPBE are single points on those structures. optB88-vdW is close kin to rev-vdW-DF2, so their agreement shows little. RPBE has no dispersion, so it binds large fragments too weakly, to the slab and to each other. A star marks what is adsorbed. Energies are electronic, with no zero-point energy unless they say so. PET-MAD ran with D3 dispersion. The slab is Ni36Si72, with its lowest 54 atoms held, in a cell of 1.15 nm² by 32.5 Å, with a dipole correction. Its k-mesh is 2×2 shifted for structures and 3×3 shifted for energies, which are extrapolated from a Gaussian smearing of 0.2 eV. Each energy had a search for lower electronic states. rev-vdW-DF2's also tested for a magnet, and the other methods have spin only where it found one. But r²SCAN+rVV10, which favours magnets, was tried with spin on this layer in any case. In a bond or a structure the slab's atoms are marked (s) and the layer's (l), and z is from the slab's highest atom under the layer alone. Atoms count as bonded within 1.22 times the sum of their covalent radii plus 0.1 Å, and hollows of different stacking aren't told apart. Wavenumbers are with the slab held still, so by the reduced mass the stretch of a bond to one of its atoms is too low, by up to about half where that atom is much the lighter. The layer is held still too, so the stretch of a heavy atom's bond to one of its light atoms can be several times too low. The layer serves as the surface. Its atoms stay near their places in the lowest arrangement found in which all touch the slab, and none of the slab's moves by over about 1.8 Å. Each energy is taken against that layer alone. Whatever the equation names is added to the whole layer. Whether such a layer would form, or last at a process's temperature, isn't tested here.", "the_layer_alone_in_rev-vdW-DF2": {"copies_by_their_bonds": {"Ni to 3 Ni and 4 Si": 9, "Ni to 1 Ni and 3 Si": 9}, "contacts_of_bonding_length_between_copies": {"Ni–Ni": 27}, "it_rebuilds_the_face": "It moves atoms of the slab by up to about 1.4 Å."}, "known_errors": ["Against 9 binding energies of H, O and small molecules on Ru, Rh and Ir, derived from measurements, the mean absolute error was 0.33 eV (29% of the mean size) in rev-vdW-DF2, 0.49 (43%) in r²SCAN+rVV10, 0.33 (29%) in optB88-vdW and 0.29 (25%) in RPBE. In rev-vdW-DF2, all of them were too strong. RPBE's error is mostly that of NH₃ and two alkanes, which it binds too weakly or not at all. In rev-vdW-DF2, 7 differences between them of over 0.2 eV (0.61 on average) were 25% off, and 100% had the right sign. So rev-vdW-DF2 missed our pass mark (0.2 eV and 25%, with differences under 50% off and 85% right in sign). Trends between faces are barely tested. No measured case had a halogen, a precursor or a large ligand, or was on Mo or a compound.", "That check is of clean faces. Among spectators only two values were checked, water's binding among O on Ru and CO's barrier to burning among O on Rh (with 0.44 of a layer, against the measured 0.5), and the mean absolute error was 0.18 eV (20% of the mean size) in rev-vdW-DF2, 0.33 (37%) in r²SCAN+rVV10, 0.18 (21%) in optB88-vdW and 0.27 (30%) in RPBE. These are too few for a pass.", "A lower arrangement may exist. A fragment that is no step's reactant has seldom had such a start.", "Of 161 random states and tops on covered faces, a search twice as long from another seed found one lower by over 0.1 eV for 29 (18%), by 1.12 eV at most, and only a higher one for 25. It found one for 1 of the 2 that had none.", "In 14 random cases with no spin in the narrower cells, VASP's r²SCAN+rVV10 gave the saddles' heights over their two ends within 0.008 eV of this program's on average (1.0% of their mean size), and 0.04 eV at worst."], "search": "The learned potential PET-MAD relaxed 112 starts, and then 96 changes to the lowest. The starts brought the free molecule down onto the layer, so a lower form may lie behind a barrier. Another learned potential relaxed the lowest again, with more starts. DFT relaxed 5 of the proposed structures.", "reaction": "Si2Cl6(g) → Si2Cl6*", "its_energy_eV": {"covered": {"rev-vdW-DF2": -1.02, "r²SCAN+rVV10": -1.31, "optB88-vdW": -1.09, "RPBE": 0.51, "range": "1.82 eV, 185% of their mean size (0.29 eV without RPBE)", "signs": "differ, but only by RPBE's"}, "clean": {"rev-vdW-DF2": -0.49, "r²SCAN+rVV10": -0.51, "optB88-vdW": -0.65, "RPBE": 0.38}}, "rise_from_the_clean_face_eV": {"rev-vdW-DF2": -0.53, "r²SCAN+rVV10": -0.8, "optB88-vdW": -0.43, "RPBE": 0.13, "range": "0.93 eV, 197% of their mean size (0.37 eV without RPBE)", "signs": "differ, but only by RPBE's"}, "in_rev-vdW-DF2": {"bonded": "Cl to 1 Ni (×3)", "bonded_on_the_clean_face": "no bond to the slab", "bonds_to_the_slab_Å": {"Cl3–Ni(l)": [2.36], "Cl4–Ni(l)": [2.4], "Cl7–Ni(l)": [2.36]}, "own_bonds_Å": {"Cl1–Si2": 2.05, "Si2–Cl3": 2.08, "Si2–Cl4": 2.09, "Si2–Si5": 2.36, "Si5–Cl6": 2.04, "Si5–Cl7": 2.08, "Si5–Cl8": 2.05}, "bader_charge_e": -0.09, "bader_charges_e": {"Cl1": -0.71, "Si2": 2.05, "Cl3": -0.71, "Cl4": -0.71, "Si5": 2.14, "Cl6": -0.72, "Cl7": -0.71, "Cl8": -0.71}, "work_function_eV": {"the_layer_alone": 4.96, "with_it": 4.21}, "wavenumbers_cm-1": "18 26 34 48 65 68 76 84 87 120 124 139 167 182 193 195 210 303 407 505 529 540 568 574", "structure_Å": "Cl1 0.00 0.00 5.78; Si2 0.67 -0.52 3.92; Cl3 -0.95 -1.33 2.89; Cl4 1.34 1.23 3.00; Si5 2.37 -2.15 4.12; Cl6 1.66 -4.01 3.64; Cl7 3.97 -1.64 2.89; Cl8 3.06 -2.14 6.05; Ni(l) -0.50 -1.72 0.61; Ni(l) 1.41 1.52 0.62; Ni(l) 3.37 -1.75 0.61"}, "notes": ["Si2Cl6* is bound differently on the clean face (no bond to the slab), so the two faces' values are of unlike states."], "run_times": ["a search for a fragment's layers with the learned potential PET-MAD (135 atoms): 3,081 s on 16 vCPUs (AMD EPYC).", "anneals by molecular dynamics, and relaxations with a learned potential, and not DFT (126 atoms): 50 s on one shared H100.", "relaxations with a learned potential, and not DFT, 2 runs (126 to 134 atoms): 1 to 22 s each on one shared H100.", "rev-vdW-DF2 relaxation of a slab in our DFT code, 8 runs (126 to 134 atoms): 83 to 1,294 s each on 16 vCPUs (AMD EPYC, Intel Xeon).", "rev-vdW-DF2 single point on a slab in our DFT code, with a search for lower electronic states, 4 runs (126 to 134 atoms): 36 to 711 s each on 16 vCPUs (AMD EPYC, Intel Xeon).", "a search for a fragment's poses with the learned potential PET-MAD (134 atoms): 1,276 s on 16 vCPUs (Intel Xeon).", "r²SCAN+rVV10 single point on a slab in our DFT code, with a search for lower electronic states, 2 runs (126 to 134 atoms): 260 to 628 s each on 16 vCPUs (AMD EPYC, Intel Xeon).", "optB88-vdW single point on a slab in our DFT code, with a search for lower electronic states, 2 runs (126 to 134 atoms): 84 to 195 s each on 16 vCPUs (AMD EPYC, Intel Xeon).", "RPBE single point on a slab in our DFT code, with a search for lower electronic states, 2 runs (126 to 134 atoms): 107 to 184 s each on 16 vCPUs (Intel Xeon).", "r²SCAN+rVV10 single point on a slab in our DFT code, with a search for lower electronic states, 2 runs (126 to 134 atoms): 294 to 376 s each on 32 vCPUs (AMD EPYC).", "rev-vdW-DF2 force constants of an adsorbate by finite differences in our DFT code, 2 runs (134 atoms): 829 to 998 s each on 16 vCPUs (Intel Xeon)."]}